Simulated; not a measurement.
{"formula": "La8Zn2Al", "space_group": "C2/m", "property": "relaxed structure and formation energy", "method": {"name": "r²SCAN", "program": "dft", "known_error": "On alloys and other crystals with few anions or none in our tests, it missed measured formation enthalpies by 0.05 eV per atom and volumes by 1.5% on average. Its competing phases and elements may have used any of our builds. Put on one zero, their energies agreed within 0.13 meV per atom in nine of ten, but about one magnetic run in fifty ended in another state."}, "notes": ["The hull is built from a list of measured and predicted phases of these elements, in the same method. Most of those were relaxed by a learned potential and then loosely by DFT, which in a few left the potential's cell as it was.", "The states at the Fermi level are averaged over about 0.1 eV.", "A label such as La1 counts that element's sites, in the structure's order.", "The formation energy is relative to double hcp La, hcp Zn and fcc Al.", "Our list of phases has no other structure of this formula, so none was compared."], "structure": {"cell": {"a": 18.705, "b": 5.121, "c": 7.799, "beta": 113.5}, "sites": [["La", "4i", 0.086, 0, 0.4612], ["La", "4i", 0.1745, 0, 0.9848], ["La", "4i", 0.3089, 0, 0.6934], ["La", "4i", 0.4751, 0, 0.2326], ["Zn", "4i", 0.3246, 0, 0.3178], ["Al", "2a", 0, 0, 0]], "relaxed_in": "r²SCAN", "before_relaxation": {"source": "a calculated one from the Alexandria database", "space_group": "C2/m", "cell": {"a": 18.501, "b": 5.14, "c": 7.807, "beta": 112.74}, "sites": [["La", "4i", 0.0874, 0, 0.4584], ["La", "4i", 0.1732, 0, 0.9755], ["La", "4i", 0.3084, 0, 0.7021], ["La", "4i", 0.4736, 0, 0.2307], ["Zn", "4i", 0.3218, 0, 0.3203], ["Al", "2a", 0, 0, 0]]}}, "values": {"formation_energy_eV_per_atom": -0.195, "energy_above_hull_meV_per_atom": 31, "cohesive_energy_eV_per_atom": 3.65, "band_gap_eV": 0.0, "states_at_fermi_level_per_eV_per_atom": 0.95, "unenhanced_sommerfeld_coefficient_mJ_per_K2_per_mol_of_atoms": 2.24, "density_g_per_cm3": 6.15, "volume_Å3_per_atom": 31.14, "magnetic_order": "none", "dimensions_of_bonding": 3, "is_polar": false, "nearest_neighbours_Å": {"La–Zn": 2.97, "La–Al": 3.28}, "neighbours": {"La1": "2 Zn at 3.17 Å, 1 Al at 3.30 Å and 9 La at 3.33 to 3.97 Å", "La2": "3 Zn (1 at 2.97 and 2 at 3.49 Å), 1 Al at 3.31 Å and 8 La at 3.51 to 4.01 Å [distorted cuboctahedron]", "La3": "3 Zn (1 at 3.06 and 2 at 3.55 Å) and 10 La at 3.51 to 4.11 Å", "La4": "1 Zn at 3.14 Å, 2 Al at 3.28 Å and 8 La at 3.33 to 3.97 Å", "Zn": "9 La at 2.97 to 3.55 Å", "Al": "8 La (4 at 3.28, 2 at 3.30 and 2 at 3.31 Å) [distorted cube]"}, "lowest_mixture_of_other_formulas": [{"formula": "La2Zn", "space_group": "I4/mmm", "share_of_atoms": 0.545, "formation_energy_eV_per_atom": -0.242, "structure_is_by_analogy": true}, {"formula": "La3Al", "space_group": "P6_3/mmc", "share_of_atoms": 0.364, "formation_energy_eV_per_atom": -0.259, "structure_is_from": "the Materials Project"}, {"formula": "La", "share_of_atoms": 0.091}], "energy_above_that_mixture_meV_per_atom": 31}, "notes_on_the_results": {"notes": ["DFT reaches this structure both by itself and after a learned potential has taken the relaxation's first steps. No distortion of lower symmetry was looked for, except any that an order of spins or orbitals brings, so the crystal may be unstable against one.", "No lower state came from starting with parallel or opposed spins."]}, "run_times": {"relaxation_and_ground_state": ["The learned potential PET-MAD, first guess at the structure, which DFT may not use (11 atoms): 10 s on 4 vCPUs (AMD EPYC).", "r²SCAN single point, 3 runs (11 atoms): from 19 s (96 k-points, light settings) to 39 s (36 k-points, spin-polarised) on 4 vCPUs (AMD EPYC), summing to 92 s.", "r²SCAN single point, 17 runs (11 atoms): from 14 s to 23 s (both of those: 96 k-points, spin-polarised, light settings) on 16 vCPUs (AMD EPYC), summing to 5.3 min.", "r²SCAN relaxation, 2 runs (11 atoms): 13 s (48 k-points, 5 steps) and 26 s (135 k-points, 10 steps) on 16 vCPUs (AMD EPYC).", "r²SCAN single point with band energies (11 atoms, 135 k-points, bands at 204 k-points): 20 s on 16 vCPUs (AMD EPYC).", "Together these used 1.8 vCPU-hours."]}}